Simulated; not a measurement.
{"formula": "Ni2Cu", "space_group": "I4/mmm", "property": "magnetic ground state among collinear orders", "method": {"name": "r²SCAN", "program": "dft", "known_error": "On metals of V to Ni other than oxides and halides in our tests, it told rightly whether a magnet has a net moment or is an antiferromagnet in 82 of 96, made strong magnets' net moments 14% too large on average, and gave moments to 13 of 22 that have no magnetic order. Its competing phases and elements may have used any of our builds. Put on one zero, their energies agreed within 0.13 meV per atom in nine of ten, but about one magnetic run in fifty ended in another state."}, "notes": ["The moments are spins alone, and a site's is that within a sphere whose radius is about 0.4 of its atom's shortest bond.", "Plain r²SCAN's moments in the antiferromagnetic metals that we tested were about right where the measured ones are large, but 1 to 2 μB too high where those are about 2 μB or less. Plain r²SCAN also gives moments, small or large, to many metals that have no magnetic order."], "caution": "Some of these results are doubtful; see the notes after them.", "values": {"magnetic_order": "antiferromagnetic", "kind_of_order_is_decided_in_this_method": true, "net_moment_μB_per_formula_unit": 0.0, "site_moments_μB": {"Ni": [0.72, -0.72]}, "list_of_orders": [{"order": "the ground state's order (spins opposed in none of the Ni–Ni pairs at 2.42 Å and all at 3.60 Å)", "energy_meV_per_magnetic_atom": -5.8}, {"order": "parallel spins", "energy_meV_per_magnetic_atom": 0}, {"order": "spins opposed in 1/4 of the Ni–Ni pairs at 2.42 Å and none at 3.60 Å (0.4 μB on Ni)", "energy_meV_per_magnetic_atom": 51}, {"order": "spins opposed in half of the Ni–Ni pairs at 2.42 Å and none at 3.60 Å (0.4 μB on Ni)", "energy_meV_per_magnetic_atom": 52}, {"order": "spins opposed in all of the Ni–Ni pairs at 2.42 Å and none at 3.60 Å (0.2 μB on Ni)", "energy_meV_per_magnetic_atom": 59}]}, "structure": {"cell": {"a": 2.479, "c": 10.564}, "sites": [["Ni", "4e", 0, 0, 0.3289], ["Cu", "2a", 0, 0, 0]], "relaxed_in": "r²SCAN", "starting_structure": "a calculated one from the Alexandria database"}, "ground_state": {"method": "r²SCAN", "program": "dft", "energy_above_hull_meV_per_atom": 43}, "notes_on_the_results": {"notes": ["By their coarse meshes of k-points, the list's energies can be several meV off.", "Another structure of this formula, one from Alexandria in space group P-3m1, lies 6 meV per atom below the crystal.", "Spins are parallel out to 3.51 Å, and opposed in all of the Ni–Ni pairs at 3.61 Å and in none at 4.26 Å. The spins form (001) layers 1.7 to 3.6 Å apart, two up and two down.", "This is the lowest state found from 11 collinear starts. The list's distances and energies, per Ni, are from rougher runs with fewer k-points, on the structure relaxed from parallel spins. With the two compared states relaxed and with the full k-points, this state lies 6.3 meV per Ni below parallel spins. The list leaves out further states, from +54 up."]}}